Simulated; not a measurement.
{"formula": "La2Ga4O9", "space_group": "Pbam", "property": "phonon spectrum", "method": {"name": "harmonic phonons by finite displacements in r²SCAN", "program": "Our DFT code for the forces and phonopy 4.13 for the interpolation, with our own scripts for the force constants and sums", "known_error": "In our tests of r²SCAN, 11 of 136 crystals with a measured structure had an imaginary mode, and in 7 crystals whose lowest mode was at 20i to 73i cm⁻¹, VASP's lay within 9 cm⁻¹ of it."}, "notes": ["The force constants are from frozen waves at 8 distinct wavevectors, on a superlattice that is at least 11 Å across.", "The LO–TO splitting is from Born charges and ε∞ found by perturbation theory in our DFT code with r²SCAN.", "The optical frequencies at Γ are without the shift of the longitudinal modes.", "The zone's boundary is listed only where a wave doubles the cell.", "The dispersion's lines are in the reciprocal axes of the conventional cell, and run from Γ up to the wave that doubles the primitive cell. A point with * is interpolated, which is least sure for the lowest branches, and can make a real mode imaginary. At ζ = 0 the longitudinal modes have their shift for that direction.", "A negative frequency is an imaginary one.", "Wavevectors q are in the reciprocal axes of the conventional cell.", "The remaining notes are on the crystal's structure and ground state.", "The gap in r²SCAN is typically 20 to 30% too narrow, by our tests."], "caution": "Some of these results are doubtful; see the notes after them.", "structure": {"cell": {"a": 7.746, "b": 8.692, "c": 5.875}, "sites": [["La", "4g", 0.152, 0.318, 0], ["Ga", "4e", 0, 0, 0.256], ["Ga", "4h", 0.1404, 0.6656, 0.5], ["O", "2d", 0, 0.5, 0.5], ["O", "4g", 0.1615, 0.0493, 0], ["O", "4h", 0.1449, 0.0744, 0.5], ["O", "8i", 0.1021, 0.7796, 0.24]], "relaxed_in": "r²SCAN", "starting_structure": "a calculated one from the Alexandria database"}, "values": {"has_imaginary_modes": true, "most_imaginary_frequency_cm-1": -165, "most_imaginary_at": "Γ", "highest_frequency_cm-1": 904, "optical_frequencies_at_gamma_cm-1": [-165, -155, 46, 46, 55, 65, 102, 107, 115, 116, 117, 117, 124, 135, 142, 145, 145, 145, 157, 159, 162, 175, 181, 184, 203, 205, 206, 221, 222, 226, 228, 236, 240, 248, 252, 280, 280, 281, 282, 293, 294, 298, 306, 312, 315, 317, 324, 338, 342, 349, 353, 353, 356, 363, 365, 377, 380, 384, 388, 397, 421, 437, 437, 451, 504, 514, 515, 519, 530, 531, 536, 552, 555, 599, 601, 609, 625, 638, 653, 663, 682, 685, 691, 774, 786, 887, 894], "highest_longitudinal_frequency_at_gamma_cm-1": 904, "frequencies_at_zone_boundary_cm-1": {"q = (0, 1/2, 0)": [-162, -162, 42, 42, 46, 46, 67, 67, 86, 86, 98, 98, 112, 112, 119, 119, 145, 145, 146, 146, 150, 150, 161, 161, 172, 172, 184, 184, 216, 216, 228, 228, 232, 232, 240, 240, 258, 258, 281, 281, 290, 290, 293, 293, 306, 306, 315, 315, 322, 322, 337, 337, 349, 349, 354, 354, 360, 360, 380, 380, 393, 393, 410, 410, 449, 449, 510, 510, 525, 525, 528, 528, 543, 543, 548, 548, 598, 598, 619, 619, 655, 655, 683, 683, 689, 689, 780, 780, 899, 899], "q = (1/2, 1/2, 0)": [-161, -161, 48, 48, 61, 61, 65, 65, 76, 76, 110, 110, 115, 115, 118, 118, 141, 141, 142, 142, 157, 157, 178, 178, 180, 180, 186, 186, 203, 203, 214, 214, 224, 224, 234, 234, 254, 254, 280, 280, 287, 287, 288, 288, 304, 304, 325, 325, 325, 325, 338, 338, 343, 343, 356, 356, 358, 358, 383, 383, 392, 392, 416, 416, 449, 449, 507, 507, 524, 524, 526, 526, 542, 542, 543, 543, 600, 600, 618, 618, 660, 660, 674, 674, 715, 715, 771, 771, 895, 895], "q = (1/2, 0, 0)": [-159, -159, 49, 49, 52, 52, 78, 78, 88, 88, 96, 96, 106, 106, 124, 124, 132, 132, 144, 144, 148, 148, 161, 161, 172, 172, 190, 190, 212, 212, 220, 220, 231, 231, 248, 248, 261, 261, 275, 275, 278, 278, 296, 296, 300, 300, 324, 324, 333, 333, 334, 334, 338, 338, 354, 354, 369, 369, 384, 384, 393, 393, 423, 423, 441, 441, 498, 498, 522, 522, 523, 523, 545, 545, 545, 545, 599, 599, 619, 619, 660, 660, 671, 671, 715, 715, 776, 776, 893, 893], "q = (1/2, 1/2, 1/2)": [-156, -156, -26, -26, 72, 72, 82, 82, 98, 98, 104, 104, 108, 108, 123, 123, 137, 137, 142, 142, 161, 161, 177, 177, 190, 190, 208, 208, 216, 216, 230, 230, 240, 240, 242, 242, 250, 250, 255, 255, 277, 277, 294, 294, 306, 306, 307, 307, 319, 319, 337, 337, 347, 347, 350, 350, 381, 381, 409, 409, 412, 412, 441, 441, 460, 460, 465, 465, 505, 505, 517, 517, 531, 531, 562, 562, 618, 618, 630, 630, 668, 668, 678, 678, 702, 702, 765, 765, 889, 889], "q = (0, 1/2, 1/2)": [-154, -154, -65, -65, 76, 76, 90, 90, 98, 98, 100, 100, 116, 116, 130, 130, 133, 133, 140, 140, 167, 167, 170, 170, 201, 201, 202, 202, 208, 208, 218, 218, 227, 227, 255, 255, 255, 255, 260, 260, 277, 277, 289, 289, 291, 291, 314, 314, 317, 317, 347, 347, 347, 347, 370, 370, 377, 377, 395, 395, 419, 419, 432, 432, 449, 449, 479, 479, 505, 505, 517, 517, 532, 532, 560, 560, 620, 620, 652, 652, 653, 653, 660, 660, 697, 697, 778, 778, 889, 889], "q = (0, 0, 1/2)": [-152, -147, -81, -35, 64, 67, 75, 91, 98, 105, 106, 110, 112, 117, 123, 130, 137, 146, 146, 152, 154, 162, 172, 180, 187, 196, 197, 202, 205, 212, 227, 234, 234, 236, 243, 244, 244, 252, 260, 260, 269, 275, 292, 293, 295, 297, 312, 319, 325, 327, 337, 339, 339, 348, 369, 371, 384, 389, 396, 397, 404, 416, 417, 433, 448, 453, 469, 494, 501, 504, 516, 525, 530, 532, 560, 566, 612, 617, 643, 653, 653, 659, 664, 665, 684, 708, 773, 783, 885, 889], "q = (1/2, 0, 1/2)": [-152, -152, -38, -38, 69, 69, 87, 87, 91, 91, 108, 108, 114, 114, 129, 129, 136, 136, 138, 138, 169, 169, 175, 175, 193, 193, 201, 201, 213, 213, 220, 220, 235, 235, 248, 248, 250, 250, 260, 260, 280, 280, 292, 292, 301, 301, 312, 312, 320, 320, 337, 337, 346, 346, 368, 368, 379, 379, 407, 407, 413, 413, 430, 430, 437, 437, 489, 489, 507, 507, 509, 509, 530, 530, 565, 565, 620, 620, 628, 628, 667, 667, 679, 679, 701, 701, 766, 766, 889, 889]}, "dispersion_cm-1": {"(ζ, 0, 0)": {"ζ = 0": [-165, -155, 0, 0, 0, 46, 55, 61, 65, 102, 107, 115, 116, 117, 117, 125, 135, 142, 145, 145, 151, 157, 159, 169, 175, 181, 186, 203, 205, 206, 221, 222, 226, 228, 236, 240, 248, 276, 280, 280, 281, 282, 293, 297, 298, 306, 312, 315, 317, 338, 339, 342, 349, 353, 353, 356, 363, 377, 380, 384, 388, 397, 419, 421, 437, 451, 490, 504, 515, 519, 530, 531, 532, 536, 552, 555, 599, 601, 609, 625, 638, 663, 681, 685, 691, 722, 774, 786, 887, 899], "ζ = 1/4*": [-163, -156, 29, 34, 52, 56, 58, 63, 76, 96, 104, 110, 110, 112, 112, 126, 136, 139, 145, 146, 147, 154, 157, 167, 173, 177, 186, 203, 208, 210, 211, 221, 227, 237, 238, 239, 258, 275, 276, 278, 279, 286, 291, 294, 297, 308, 316, 317, 323, 331, 334, 346, 346, 346, 351, 361, 362, 374, 381, 385, 390, 396, 416, 431, 433, 448, 492, 503, 516, 520, 527, 529, 536, 540, 550, 552, 598, 600, 612, 624, 645, 665, 676, 679, 699, 723, 773, 783, 889, 897], "ζ = 1/2": [-159, -159, 49, 49, 52, 52, 78, 78, 88, 88, 96, 96, 106, 106, 124, 124, 132, 132, 144, 144, 148, 148, 161, 161, 172, 172, 190, 190, 212, 212, 220, 220, 231, 231, 248, 248, 261, 261, 275, 275, 278, 278, 296, 296, 300, 300, 324, 324, 333, 333, 334, 334, 338, 338, 354, 354, 369, 369, 384, 384, 393, 393, 423, 423, 441, 441, 498, 498, 522, 522, 523, 523, 545, 545, 545, 545, 599, 599, 619, 619, 660, 660, 671, 671, 715, 715, 776, 776, 893, 893]}, "(0, ζ, 0)": {"ζ = 0": [-165, -155, 0, 0, 0, 46, 46, 55, 66, 102, 107, 115, 116, 117, 119, 125, 142, 145, 145, 145, 154, 158, 159, 162, 175, 181, 184, 203, 205, 206, 221, 222, 226, 228, 240, 248, 251, 275, 280, 281, 282, 293, 294, 294, 298, 306, 312, 315, 317, 324, 338, 342, 349, 353, 353, 356, 363, 365, 377, 380, 388, 397, 417, 421, 437, 451, 504, 507, 514, 519, 530, 531, 536, 552, 555, 555, 599, 601, 609, 625, 653, 658, 682, 685, 687, 691, 774, 786, 894, 904], "ζ = 1/4*": [-164, -158, 24, 33, 44, 46, 49, 61, 67, 97, 98, 114, 114, 115, 116, 134, 135, 143, 146, 148, 153, 154, 155, 172, 174, 174, 176, 195, 208, 215, 221, 227, 230, 231, 237, 245, 253, 270, 279, 282, 286, 290, 292, 301, 302, 302, 312, 318, 321, 321, 338, 340, 348, 350, 354, 357, 361, 362, 377, 387, 390, 396, 399, 427, 439, 452, 503, 512, 520, 523, 526, 529, 538, 549, 551, 554, 599, 599, 613, 624, 654, 657, 683, 684, 688, 690, 775, 784, 895, 903], "ζ = 1/2": [-162, -162, 42, 42, 46, 46, 67, 67, 86, 86, 98, 98, 112, 112, 119, 119, 145, 145, 146, 146, 150, 150, 161, 161, 172, 172, 184, 184, 216, 216, 228, 228, 232, 232, 240, 240, 258, 258, 281, 281, 290, 290, 293, 293, 306, 306, 315, 315, 322, 322, 337, 337, 349, 349, 354, 354, 360, 360, 380, 380, 393, 393, 410, 410, 449, 449, 510, 510, 525, 525, 528, 528, 543, 543, 548, 548, 598, 598, 619, 619, 655, 655, 683, 683, 689, 689, 780, 780, 899, 899]}, "(0, 0, ζ)": {"ζ = 0": [-165, -132, 0, 0, 0, 46, 46, 55, 65, 102, 107, 116, 117, 117, 125, 128, 135, 142, 145, 145, 145, 157, 159, 162, 175, 181, 184, 203, 205, 206, 222, 226, 228, 228, 236, 240, 248, 251, 280, 280, 281, 282, 293, 294, 298, 306, 315, 316, 317, 324, 338, 342, 349, 353, 353, 363, 363, 365, 377, 380, 384, 397, 421, 437, 437, 451, 498, 504, 514, 515, 519, 530, 531, 536, 552, 555, 599, 601, 625, 638, 653, 663, 682, 685, 691, 693, 774, 786, 887, 894], "ζ = 1/4*": [-159, -140, -57, -26, 42, 44, 79, 84, 87, 91, 111, 112, 113, 122, 131, 135, 135, 145, 146, 150, 152, 155, 155, 161, 181, 185, 199, 200, 204, 215, 223, 226, 226, 231, 234, 235, 238, 264, 270, 273, 274, 291, 296, 297, 297, 309, 310, 316, 324, 327, 329, 340, 345, 349, 367, 371, 372, 372, 378, 387, 393, 402, 419, 427, 436, 474, 490, 495, 500, 507, 516, 532, 532, 535, 556, 559, 606, 609, 637, 639, 653, 659, 673, 682, 683, 703, 773, 785, 886, 891], "ζ = 1/2": [-152, -147, -81, -35, 64, 67, 75, 91, 98, 105, 106, 110, 112, 117, 123, 130, 137, 146, 146, 152, 154, 162, 172, 180, 187, 196, 197, 202, 205, 212, 227, 234, 234, 236, 243, 244, 244, 252, 260, 260, 269, 275, 292, 293, 295, 297, 312, 319, 325, 327, 337, 339, 339, 348, 369, 371, 384, 389, 396, 397, 404, 416, 417, 433, 448, 453, 469, 494, 501, 504, 516, 525, 530, 532, 560, 566, 612, 617, 643, 653, 653, 659, 664, 665, 684, 708, 773, 783, 885, 889]}}, "density_of_states": {"bin_width_cm-1": 50, "percent_of_modes": [1, 6, 11, 8, 10, 9, 10, 8, 5, 3, 8, 2, 4, 5, 1, 2, 0, 2, 0], "percent_imaginary": 3.6}, "mean_frequency_cm-1": null, "zero_point_energy_meV_per_atom": null, "vibrational_entropy_J_per_K_mol_atoms": null, "isochoric_heat_capacity_J_per_K_mol_atoms": null}, "ground_state": {"method": "r²SCAN", "program": "our DFT code", "energy_above_hull_meV_per_atom": 93, "magnetic_order": "none"}, "notes_on_the_results": {"notes": ["There are imaginary modes at 8 of the 8 wavevectors that were calculated. The lowest calculated mode is 165i cm⁻¹ at Γ. It has 88% of its kinetic energy on O, and moves the atoms mostly along c. O moves furthest. So the crystal would distort at 0 K, unless zero-point motion prevents it. Heat can make such a structure stable, which harmonic phonons can't show.", "The sums over the modes don't count as values, since they need every mode to be real. With every imaginary mode, which is 3.6% of all, taken as a real one of the same size, the sums over the zone give a mean frequency of 341 cm⁻¹, a zero-point energy of 63.4 meV per atom, and at 298 K an entropy of 21.4 and a heat capacity of 19.4 J/(K·mol of atoms). The lowest gap in the spectrum runs from 566 to 598 cm⁻¹."]}, "run_times": {"this_property": ["Our DFT code, r²SCAN single point (30 atoms, 64 k-points): 40 s on 4 vCPUs (AMD EPYC).", "Our DFT code, r²SCAN single point, 121 runs: from 22 s (30 atoms, 64 k-points) to 68 s (60 atoms, 32 k-points) on 16 vCPUs (AMD EPYC), summing to 90 min.", "Our DFT code, r²SCAN DFPT permittivity and Born charges with their ground state (30 atoms, 24 k-points, further k-points of its own for the field's response): 38 s on 16 vCPUs (AMD EPYC).", "phonopy, phonon spectrum and thermal properties from given force constants (30 atoms): 7 s on 4 vCPUs (AMD EPYC).", "phonopy, phonon density of states from given force constants (30 atoms): 3 s on 4 vCPUs (AMD EPYC).", "phonopy, phonon dispersion from given force constants (30 atoms): 2 s on 4 vCPUs (AMD EPYC).", "Together these used 24 vCPU-hours."]}}